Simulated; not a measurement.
{"formula": "ErPt3", "space_group": "Pm-3m", "property": "relaxed structure and ground state", "method": {"name": "SCAN", "program": "VASP 6.6.1", "in_general": "The crystal is relaxed with density functional theory in VASP, a plane-wave PAW code, using SCAN, a meta-GGA functional, with spin. DFT starts from a learned potential's guess (PET-MAD or PET-OMat) where that lies near the starting structure, and from the starting structure too where the guess goes far. A few collinear magnetic orders are tried wherever a moment survives, and the relaxation keeps the starting symmetry unless such an order lowers it. All this is at 0 K, for perfectly ordered crystals, without zero-point energy, spin–orbit coupling, a Hubbard U or long-range dispersion forces. VASP gives the energies, forces and stresses, and our own optimiser moves the atoms and the cell, with the stress corrected for the finite cutoff.", "caveats": ["Holding 4f in the core can leave false steps in formation energy against La and Lu, which keep it in the valence. We haven't measured them in SCAN. A frozen 4f shell overstates the lanthanides' contraction. In our r²SCAN tests against measured cells, insulators' volumes were typically 2% too large with Pr or Nd and 1 to 2% too small with Dy to Tm, against 0.5% too large with Y, La or Lu.", "Our PAW files hold the 4f electrons of Er in the core, as those of a trivalent ion, so its 4f moments and levels are left out unless a method treats that shell by name."]}, "notes": ["Er is calculated as trivalent, with its 4f electrons held in the core, so their moment and levels are left out.", "Holding 4f in the core can leave false steps in formation energy against La and Lu, which keep it in the valence. We haven't measured them in SCAN. A frozen 4f shell overstates the lanthanides' contraction. In our r²SCAN tests against measured cells, insulators' volumes were typically 2% too large with Pr or Nd and 1 to 2% too small with Dy to Tm, against 0.5% too large with Y, La or Lu."], "values": {"volume_Å3_per_atom": 16.33, "density_g_per_cm3": 19.13, "formation_energy_eV_per_atom": -1.209, "band_gap_eV": 0.0, "magnetic_order_without_4f_moments": "none"}, "structure": {"cell": {"a": 4.027}, "sites": [["Er", "1a", 0, 0, 0], ["Pt", "3c", 0, 0.5, 0.5]], "relaxed_in": "SCAN", "starting_structure": "a measured one from the Crystallography Open Database", "before_relaxation": {"space_group": "Pm-3m", "cell": {"a": 4.052}, "sites": [["Er", "1a", 0, 0, 0], ["Pt", "3c", 0, 0.5, 0.5]]}}, "measured": ["Measured at an unlisted temperature: a = 4.052 Å (Erdmann and Keller, Journal of Solid State Chemistry 7, 40, 1973; COD 1524324). The relaxed volume is 1.8% smaller."], "notes_on_the_results": {"notes": ["Relaxed ErPt₃: space group Pm-3m, 4 atoms in the primitive cell, 16.33 Å³ per atom, 19.13 g/cm³", "Neighbours: Er has 12 Pt at 2.85 Å [cuboctahedron]. Pt has 4 Er at 2.85 Å and 8 Pt at 2.85 Å [cuboctahedron].", "Formation energy: −1.209 eV per atom, from hcp Er (space group P6_3/mmc, with weak ferromagnetic 5d moments in SCAN) and fcc Pt (space group Fm-3m, ferromagnetic in SCAN, unlike the real metal).", "Magnetism: no moments. No lower state came from starting with parallel spins. Er's 4f moment is left out, since its 4f electrons are held in the core.", "Band gap (SCAN): none, so it is a metal. The density of states at the Fermi level, averaged over about 0.1 eV, is 0.68 per eV per atom."]}, "run_times": {"this_calculation": ["The learned potential PET-OMat, first guess at the structure, which DFT may not use (4 atoms): 12 s on 4 vCPUs (Intel Xeon).", "VASP, SCAN single point, 3 runs (4 atoms, light settings): from 28 s (500 k-points) to 99 s (500 k-points, spin-polarised) on 4 vCPUs (AMD EPYC), summing to 2.7 min.", "The learned potential PET-OMat, finite-difference Hessian to precondition DFT's relaxation, 2 runs (4 atoms): 9 to 10 s each on 4 vCPUs (Intel Xeon).", "VASP, SCAN relaxation (4 atoms, 250 k-points, 4 steps): 1.8 min on 4 vCPUs (AMD EPYC).", "VASP, SCAN relaxation (4 atoms, 13×13×13 k-mesh, 3 steps): 74 s on 16 vCPUs (AMD EPYC).", "VASP, SCAN single point with band energies (4 atoms, 686 k-points, bands at 78 k-points): 87 s on 4 vCPUs (AMD EPYC).", "Together these used 46 vCPU-minutes."]}}